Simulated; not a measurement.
{"formula": "LiDyS2", "space_group": "R-3m", "property": "Bader charges", "method": {"name": "r²SCAN, with Bader's analysis of the density", "program": "our DFT code", "known_error": "In our tests on ten compounds of lanthanides with 4f in the core, our DFT code's charge on the lanthanide was 0.03 to 0.08 e higher than VASP's, and no other element's differed by more."}, "notes": ["A Bader charge is not an oxidation state: in a salt it's usually smaller, and in an alloy it also counts how the atoms share the space.", "Our own script averages the atoms' charges, and gives any maximum of the density on a bond between two like atoms of a non-metal or metalloid to those atoms.", "The remaining notes are on the crystal's structure and ground state.", "Dy is calculated as trivalent, with its 4f electrons held in the core, so their moment and levels are left out. Its PAW file is pslibrary's, regenerated with an added f projector that was set by agreement with VASP.", "The gap in r²SCAN is usually too narrow, but the 4f levels that are left out, above all Pr's and Tb's, can really lie inside a wide gap, and make the real one narrower still."], "caution": "The crystal's structure or ground state is in some doubt; see the notes after the results.", "structure": {"cell": {"a": 3.903, "c": 18.51}, "sites": [["Li", "3a", 0, 0, 0], ["Dy", "3b", 0, 0, 0.5], ["S", "6c", 0, 0, 0.2498]], "relaxed_in": "r²SCAN", "starting_structure": "a calculated one from the Materials Project"}, "values": {"mean_charges_e": {"Li": 0.91, "Dy": 1.95, "S": -1.43}, "mean_basin_volumes_Å3": {"Li": 3.9, "Dy": 15.2, "S": 31.1}}, "ground_state": {"method": "r²SCAN", "program": "our DFT code", "energy_above_hull_meV_per_atom": 0, "magnetic_order_without_4f_moments": "none"}, "notes_on_the_results": {"notes": ["The remaining notes are on the crystal's structure and ground state.", "Only estimates put some other structures of this formula higher, so one may still be lower. They rest partly on a stored DFT result in VASP's r²SCAN, shifted by a fit to the scale of our DFT code's r²SCAN, and partly on a structure that a learned potential relaxed, and DFT didn't."]}, "run_times": {"this_property": ["Our DFT code, r²SCAN single point with Bader charges (4 atoms, 500 k-points): 6 s on 4 vCPUs (AMD EPYC)."]}}